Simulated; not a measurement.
{"formula": "PbS", "space_group": "Fm-3m", "property": "the electronic and static permittivities, Born charges and optical vibrations at Γ", "method": {"name": "the dielectric response, starting from the crystal as relaxed in PBE+D3", "program": "our DFT code", "run_in": "PBE+D3", "as_run": ["Our DFT code calculated the response to a field and the vibrations at Γ by perturbation theory in PBE+D3, for the relaxed crystal."], "by_quantity": ["birefringence: PBE+D3, of the electrons alone, at long wavelengths; in size", "refractive index: PBE+D3, of the electrons alone, at long wavelengths"], "in_general": "Perturbation theory gives the electronic permittivity and, except in most magnets, the Born charges. Where it can't take the ground state's functional, another stands in. Harmonic vibrations give the ions' part. Against measurements, r²SCAN's electronic permittivity was typically 5% off (HSE06's 2%), at worst 31% high or 66% low, and the top frequency 3%. Across 120 crystals, r²SCAN's static permittivity was typically 4% off below 20, and 21% above. Our DFT code gives the electrons' response and force constants. A repeat uses VASP. Our own scripts take slopes where runs give only forces or Berry phases, impose symmetry and sum rules, find the modes, and apply Gonze and Lee's formulas."}, "notes": ["Our DFT code calculated the response to a field and the vibrations at Γ by perturbation theory in PBE+D3, for the relaxed crystal."], "caution": "Some of these results are doubtful; see the notes after them.", "values": {"electronic_permittivity": 17.13, "static_permittivity": 141.0, "refractive_index": 4.139, "birefringence": 0, "lowest_optical_vibration_at_Γ_in_cm⁻¹": 73, "highest_vibration_at_Γ_without_the_longitudinal_shift_in_cm⁻¹": 73, "highest_vibration_at_Γ_with_the_longitudinal_shift_in_cm⁻¹": 210}, "structure": {"cell": {"a": 5.933}, "sites": [["Pb", "4a", 0, 0, 0], ["S", "4b", 0.5, 0.5, 0.5]], "relaxed_in": "PBE+D3", "starting_structure": "a measured one from the Crystallography Open Database"}, "notes_on_the_results": {"notes": ["Electronic permittivity ε∞, with the ions held: 17.13. Well below the gap and above the vibrations, the mean gives a refractive index of 4.139. In PBE+D3, whose gaps are usually too narrow, the least direct gap is only 0.36 eV, and spin–orbit coupling is left out, so the index and the figures that follow from it may be far off.", "Born charges in e, as means over directions: Pb +4.42, S −4.42.", "Static permittivity, with the ions free and the cell held: 141. The ions' part comes from the vibration at 73 cm⁻¹, whose kinetic energy is 87% S and 13% Pb.", "Optical vibrations at Γ, without the longitudinal shift, in cm⁻¹: 73* (×3). Those marked * are infrared-active. With the field that a long polar wave brings, the highest frequency in any direction is 210 cm⁻¹."], "on_the_method": {"caveats": ["In PBE+D3, whose gaps are usually too narrow, the least direct gap is only 0.36 eV, and spin–orbit coupling is left out, so the index and the figures that follow from it may be far off."]}}, "run_times": {"this_calculation": ["Our DFT code, PBE+D3 DFPT Γ-point phonons, permittivity and Born charges with their ground state (2 atoms, 9×9×9 k-mesh, 12×12×12 non-uniform k-mesh for the field's response in a reduced basis): 20 s on 4 vCPUs (Intel Xeon).", "Our DFT code, PBE+D3 DFPT Γ-point phonons with their ground state (2 atoms, 14×14×14 k-mesh): 8 s on 4 vCPUs (AMD EPYC).", "Together these used 1.9 vCPU-minutes."]}}